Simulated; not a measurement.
{"formula": "Pb3MnBr8", "space_group": "C222", "property": "electric field gradients and quadrupole couplings", "method": {"name": "r²SCAN+U+rVV10 (U = 1.7 eV on Mn)", "program": "dft", "known_error": "In our tests on 74 crystals, none a known magnet or with a U, 83 quadrupole couplings lay typically 10% from the measured ones, but small ones can be far off, and in four salts with nearly degenerate d orbitals Fe's Mössbauer splittings were mostly 1.6 to 3 times too large."}, "notes": ["The gradients are for atoms at rest. Vzz is the tensor's principal value of largest size. A coupling is the size of eQVzz/h, for the isotope's tabulated quadrupole moment Q (Stone, IAEA, INDC(NDS)-0833, 2021). A site's number counts its element's sites in the structure's order.", "Spin–orbit coupling is left out, which can move the gradients at and beside Pb. In our tests it moved some heavy elements' by next to nothing, and Bi's in Bi₂Se₃ by over half.", "We haven't compared a gradient at Pb1 and Pb2 with measurement, so the known error doesn't cover it.", "The gradients are those of the magnetic state, whose order, uneven filling of the orbitals or slight distortion can give a site a gradient or an asymmetry that the structure's symmetry forbids. Where it makes a site's atoms differ, the largest is given. An NQR line leaves out the hyperfine field of that order, which would split it.", "The remaining notes are on the crystal's structure and ground state.", "In our tests on five chlorides and bromides, the gap in r²SCAN with a U was up to 1.5 eV too narrow.", "With spin–orbit coupling a gap in r²SCAN+U+rVV10 is usually too narrow, so it needn't be nearer the real one than the gap without.", "r²SCAN+U+rVV10 can choose the wrong magnetic order, or give one to a crystal that really has none."], "caution": "The crystal's structure or ground state is in some doubt; see the notes after the results.", "values": {"sites": {"Pb1": {"Vzz_1e21_V_per_m2": 6.16, "asymmetry": 0.54}, "Pb2": {"Vzz_1e21_V_per_m2": -5.4, "asymmetry": 0.57}, "Mn": {"Vzz_1e21_V_per_m2": -0.68, "asymmetry": 0.08, "isotope": "55Mn", "quadrupole_coupling_size_MHz": 5.43, "highest_NQR_line_MHz": 1.63}, "Br1": {"Vzz_1e21_V_per_m2": -19.8, "asymmetry": 0.75, "Vzz_axis": "at 90° to its shortest bond (to Pb)", "isotope": "79Br", "quadrupole_coupling_size_MHz": 148, "highest_NQR_line_MHz": 80.4}, "Br2": {"Vzz_1e21_V_per_m2": -20.3, "asymmetry": 0.74, "Vzz_axis": "at 90° to its shortest bond (to Mn)", "isotope": "79Br", "quadrupole_coupling_size_MHz": 152, "highest_NQR_line_MHz": 82.5}, "Br3": {"Vzz_1e21_V_per_m2": 4.22, "asymmetry": 0.16, "Vzz_axis": "at 45° to its shortest bond (to Mn)", "isotope": "79Br", "quadrupole_coupling_size_MHz": 31.5, "highest_NQR_line_MHz": 15.8}}}, "structure": {"cell": {"a": 8.373, "b": 11.845, "c": 8.491}, "sites": [["Pb", "2a", 0, 0, 0], ["Pb", "4k", 0.25, 0.25, 0.746], ["Mn", "2d", 0, 0, 0.5], ["Br", "4g", 0, 0.2565, 0], ["Br", "4h", 0, 0.2276, 0.5], ["Br", "8l", 0.2335, -0.004, 0.7253]], "relaxed_in": "r²SCAN+U+rVV10 (U = 1.7 eV on Mn)", "starting_structure": "a calculated one from the Alexandria database"}, "ground_state": {"method": "r²SCAN+U+rVV10", "program": "dft", "energy_above_hull_meV_per_atom": 60, "magnetic_order": "ferromagnetic", "kind_of_order_is_decided_in_this_method": false}, "notes_on_the_results": {"notes": ["By Löwdin's projections, Br1's p orbital along the axis of Vzz holds 1.94 electrons, and the two across it 1.73 each on average; Br2's p orbital along the axis of Vzz holds 1.95 electrons, and the two across it 1.76 each on average; Br3's p orbital along the axis of Vzz holds 1.80 electrons, and the two across it 1.82 each on average. These counts move charge from anions to cations, so they compare only between sites with like neighbours, and to about 0.03 electron. In our tests such counts followed large changes of a gradient, but not always those of about 10%.", "The remaining notes are on the crystal's structure and ground state.", "The magnetic order is undecided, since the lowest states are too close to rank with confidence. The spins lie 7.3 Å or more apart and hardly couple, so they would be paramagnetic at all but the lowest temperatures."]}, "run_times": {"this_property": ["r²SCAN+U+rVV10 single point with electric field gradients (12 atoms, 128 k-points, spin-polarised): 73 s on 16 vCPUs (Intel Xeon).", "r²SCAN+U+rVV10 single point (12 atoms, 128 k-points, spin-polarised): 38 s on 16 vCPUs (AMD EPYC).", "Together these used 30 vCPU-minutes."]}}